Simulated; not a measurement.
{"material": "amorphous HfSiO₄ on monolayer MoS₂", "family": "amorphous insulators on monolayer channels", "design": {"channel": "MoS2", "host": "Hf", "guest": "Si", "share": 0.5, "nitrogen": 0}, "what": "one periodic stack of amorphous HfSiO₄ and monolayer MoS₂, with two interfaces", "formula": "Hf20Mo12H8O84S24Si20", "method": "A stack is periodic, with one perfect trigonal prismatic sheet of 12 formula units between the two faces of a film of the insulator. The film was melted and quenched alone by the learned potential PET-MAD, with every mass set to 25 u, and four hydrogens on each face, which extra anions balance (two H₂O in an oxide). Restraints kept it within 21 Å, the anions apart, and each hydrogen on an anion near its face. That potential, with D3's dispersion, laid the sheet on the film and set the stack's height. Then r²SCAN+rVV10 relaxed its atoms for up to about eight steps at Γ, and r²SCAN at one other k-point lined up the sheet and the film's middle by the potentials at their atoms. The insulator's edges are medians over 6 cells of the glass alone, which PET-MAD quenched and r²SCAN relaxed. They are from PBE0 with 1/ε∞ of exact exchange, in one snapshot of PET-MAD's zero-point and 300 K vibrations. The sheet is cut from the 2H crystal, as r²SCAN+rVV10 relaxes that. Its edges are the free sheet's in HSE06, each moved as spin–orbit coupling moves r²SCAN's. The code is our DFT code, but for the crystal, the spin–orbit shifts and the glass's ε∞, which are VASP's.", "check_against_measurements": {"summary": "This method failed its check, against 20 barriers for holes by photoemission on MoS₂ and WS₂ of one or more layers. A change of insulator was 1.31 eV off (root mean square), where 0.5 was allowed and predicting no change gives 1.28. The values were 1.0 eV off, and the worst, one each of TiO₂ and ZnO, 2.5 eV. Three changes of channel on silica were 0.95 eV off, against 0.57. Six conduction edges by internal photoemission were from 0.4 eV too low to 1.4 eV too high. These figures are from before hydrogen was tethered to the anions in the melt. The channel's gap, which the barrier for electrons subtracts, is unchecked, as are the density, the permittivity and the bonds.", "properties": {}}, "caveats": ["The barriers rest on the dipoles of the film's faces, which the potential and the assumed amount of hydrogen set, and the standard errors leave that out. The potential feels no long-range field, and nothing keeps a film unpolarised. So a stack's barriers are for the film's middle, between faces whose own can differ by 2 eV. An insulator that is grown on a sheet may meet it quite differently, and its screening of the sheet's gap isn't included.", "A stack has a gap if r²SCAN gives it over 0.3 eV at its one k-point. The others are averaged in, and the mean is unsound if they are the majority.", "By our own rule, a cell is partly crystallised if its cations' strongest Bragg peak is over half a perfect crystal's. Glassy ones have 0.15 to 0.4 of it, and some lie between.", "The hybrid's gaps of these glasses can miss those of real films by about 2 eV either way. Silica's is 9.9 eV against a measured 8.9 (Afanas'ev and Stesmans, 2000).", "The quick quench leaves defects in some films, such as molecules of water, or silicon with under four anions."], "against_photoemission": "This very pair wasn't compared. In the check's SiO₂ on monolayer MoS₂, the insulator's conduction edge over the channel's valence edge is 1.41 eV above one group's measured value. In the check's SiO₂ on multilayer MoS₂, the insulator's conduction edge over the channel's valence edge is 0.97 eV above one group's measured value. In the check's Hf₀.₆₄Al₀.₃₆O₁.₈₂ on multilayer MoS₂, the barrier for holes is 0.34 eV below one group's measured value. In the check's HfO₂ on multilayer MoS₂, the barrier for holes is 0.19 eV above the median of 2 series of measurements (whose values span 0.2 eV). This design may miss by another amount.", "this_stack": {"electron_barrier_ev": 2.147, "hole_barrier_ev": 3.325, "r2scan_gap_at_one_k_point_ev": 2.13}, "mean_of_all_stacks": {"electron_barrier_ev": 2.387, "hole_barrier_ev": 3.086, "percent_with_a_gap": 100.0}, "partly_crystallised": false, "strongest_bragg_peak_of_the_cations": 0.168, "closest_pair_across_without_hydrogen": {"atoms": "S–O", "angstrom": 2.99}, "hydrogens_on_no_anion": 0, "oxygens_with_two_or_more_hydrogens": 1, "silicons_with_under_four_anions": 0, "quench_ps": 13.8, "structure_from_learned_potential": {"lattice_angstrom": [[11.0, 0.0, 0.0], [-5.5, 9.526, 0.0], [0.0, 0.0, 25.975]], "sites_fractional": [["Mo", 0.1768, 0.6995, 0.0551], ["S", 0.8427, 0.3642, 0.9963], ["S", 0.8441, 0.366, 0.1161], ["Mo", 0.3431, 0.0309, 0.0568], ["S", 0.009, 0.6982, 0.9956], ["S", 0.0108, 0.6985, 0.1154], ["Mo", 0.1766, 0.198, 0.0564], ["S", 0.8434, 0.8648, 0.9962], ["S", 0.8431, 0.8641, 0.116], ["Mo", 0.3441, 0.532, 0.0557], ["S", 0.0098, 0.1971, 0.9964], ["S", 0.0093, 0.1979, 0.116], ["Mo", 0.5103, 0.8651, 0.056], ["S", 0.1767, 0.5314, 0.9956], ["S", 0.1776, 0.5346, 0.1143], ["Mo", 0.5108, 0.3666, 0.0566], ["S", 0.177, 0.031, 0.9969], ["S", 0.1757, 0.0311, 0.1163], ["Mo", 0.6775, 0.6981, 0.0559], ["S", 0.3439, 0.3648, 0.9965], ["S", 0.3433, 0.3658, 0.1162], ["Mo", 0.8429, 0.0304, 0.0563], ["S", 0.511, 0.6989, 0.996], ["S", 0.5108, 0.6986, 0.1157], ["Mo", 0.677, 0.1978, 0.0567], ["S", 0.3447, 0.8664, 0.996], ["S", 0.3429, 0.8637, 0.1159], ["Mo", 0.8434, 0.5318, 0.0559], ["S", 0.5098, 0.1992, 0.9978], ["S", 0.5103, 0.1995, 0.1162], ["Mo", 0.0092, 0.864, 0.056], ["S", 0.6768, 0.5313, 0.9962], ["S", 0.678, 0.5329, 0.116], ["Mo", 0.0098, 0.3646, 0.0559], ["S", 0.6772, 0.0315, 0.9965], ["S", 0.6764, 0.0308, 0.1164], ["Si", 0.8934, 0.715, 0.4574], ["O", 0.3845, 0.4703, 0.2755], ["O", 0.9334, 0.1356, 0.3133], ["O", 0.2788, 0.0517, 0.4092], ["O", 0.6684, 0.1324, 0.5688], ["O", 0.1275, 0.1924, 0.5941], ["O", 0.6229, 0.4346, 0.7094], ["Hf", 0.8554, 0.27, 0.3159], ["Hf", 0.9166, 0.2316, 0.6852], ["O", 0.9432, 0.0535, 0.6634], ["Si", 0.3393, 0.0919, 0.4681], ["Hf", 0.4313, 0.8153, 0.7516], ["Hf", 0.5125, 0.3992, 0.2922], ["O", 0.7832, 0.7345, 0.6672], ["O", 0.0473, 0.829, 0.4349], ["O", 0.5585, 0.9853, 0.7886], ["O", 0.8553, 0.3942, 0.707], ["O", 0.3803, 0.6849, 0.4774], ["O", 0.0698, 0.3574, 0.4369], ["Hf", 0.317, 0.3472, 0.6094], ["Si", 0.1361, 0.9251, 0.387], ["O", 0.0162, 0.4082, 0.6388], ["O", 0.8393, 0.1853, 0.4893], ["O", 0.3515, 0.2737, 0.682], ["Si", 0.3149, 0.2091, 0.8322], ["O", 0.5582, 0.1067, 0.8872], ["O", 0.4955, 0.5225, 0.7775], ["O", 0.5412, 0.2192, 0.6451], ["Si", 0.8675, 0.7558, 0.7961], ["O", 0.9358, 0.6471, 0.2411], ["O", 0.9282, 0.9328, 0.2428], ["O", 0.2443, 0.8114, 0.7692], ["Si", 0.7478, 0.0751, 0.5333], ["O", 0.8346, 0.6254, 0.7566], ["O", 0.8088, 0.7928, 0.4704], ["O", 0.1182, 0.3487, 0.7121], ["O", 0.0947, 0.4227, 0.3357], ["O", 0.184, 0.8981, 0.2376], ["Si", 0.9799, 0.0497, 0.6011], ["Si", 0.8335, 0.4903, 0.2602], ["O", 0.0175, 0.4928, 0.782], ["O", 0.8645, 0.2135, 0.7602], ["O", 0.4607, 0.8731, 0.596], ["Si", 0.7829, 0.5676, 0.3603], ["O", 0.8264, 0.2533, 0.3914], ["O", 0.0554, 0.9858, 0.3499], ["Si", 0.402, 0.6808, 0.4146], ["Hf", 0.4116, 0.8475, 0.5216], ["Hf", 0.6417, 0.4797, 0.7947], ["O", 0.9777, 0.9083, 0.5848], ["O", 0.4539, 0.3506, 0.5627], ["O", 0.4546, 0.2547, 0.4701], ["O", 0.824, 0.8622, 0.7683], ["Hf", 0.002, 0.8288, 0.2765], ["O", 0.3264, 0.757, 0.3866], ["O", 0.567, 0.7465, 0.4129], ["O", 0.9586, 0.4598, 0.5368], ["Si", 0.5388, 0.3879, 0.5085], ["O", 0.548, 0.5243, 0.4832], ["O", 0.2557, 0.2624, 0.7874], ["O", 0.2691, 0.7015, 0.2866], ["O", 0.7499, 0.6547, 0.8383], ["O", 0.2004, 0.7391, 0.5448], ["O", 0.4864, 0.187, 0.7459], ["O", 0.2076, 0.0446, 0.5068], ["O", 0.2985, 0.0488, 0.8196], ["O", 0.1281, 0.4137, 0.2156], ["O", 0.162, 0.9643, 0.7264], ["Hf", 0.4459, 0.6854, 0.6261], ["O", 0.8916, 0.385, 0.2481], ["O", 0.2444, 0.6677, 0.6475], ["O", 0.6975, 0.4156, 0.5167], ["O", 0.6628, 0.1651, 0.2941], ["O", 0.6143, 0.4879, 0.3547], ["O", 0.4661, 0.0525, 0.2228], ["O", 0.5082, 0.7373, 0.813], ["O", 0.0317, 0.84, 0.8135], ["O", 0.8254, 0.5787, 0.4207], ["Si", 0.2982, 0.8112, 0.3324], ["O", 0.8325, 0.5428, 0.6029], ["O", 0.427, 0.9619, 0.3212], ["Si", 0.847, 0.5114, 0.5435], ["Hf", 0.5461, 0.1433, 0.815], ["Si", 0.0174, 0.1115, 0.3596], ["O", 0.8616, 0.719, 0.3341], ["Hf", 0.5662, 0.0568, 0.6354], ["Hf", 0.1256, 0.5409, 0.5827], ["Si", 0.1667, 0.3909, 0.3865], ["O", 0.2352, 0.9486, 0.6102], ["O", 0.2792, 0.5001, 0.5775], ["Hf", 0.768, 0.883, 0.6987], ["Hf", 0.2304, 0.5072, 0.2761], ["O", 0.4028, 0.5084, 0.6624], ["Si", 0.1816, 0.9159, 0.7832], ["O", 0.4046, 0.9941, 0.484], ["O", 0.2328, 0.1959, 0.8852], ["O", 0.7323, 0.3394, 0.8036], ["O", 0.1582, 0.8294, 0.3434], ["O", 0.5571, 0.7037, 0.5657], ["Hf", 0.8191, 0.575, 0.6773], ["Si", 0.8664, 0.3605, 0.7694], ["O", 0.4163, 0.9319, 0.6912], ["Hf", 0.6116, 0.7253, 0.4885], ["Hf", 0.2139, 0.8618, 0.6765], ["Hf", 0.3197, 0.4159, 0.7347], ["Hf", 0.1165, 0.8761, 0.5492], ["O", 0.6298, 0.9289, 0.5056], ["Hf", 0.1094, 0.5376, 0.7108], ["O", 0.5554, 0.788, 0.6936], ["O", 0.4353, 0.1982, 0.2981], ["Si", 0.9094, 0.2189, 0.4342], ["O", 0.9301, 0.6736, 0.5145], ["O", 0.8351, 0.4726, 0.3259], ["O", 0.1722, 0.2523, 0.3679], ["O", 0.8544, 0.0521, 0.5696], ["O", 0.299, 0.5967, 0.7439], ["Si", 0.4974, 0.2726, 0.6953], ["Si", 0.4978, 0.096, 0.283], ["O", 0.3222, 0.5206, 0.3923], ["O", 0.7218, 0.0613, 0.6741], ["O", 0.9327, 0.0897, 0.4132], ["O", 0.0346, 0.6726, 0.6848], ["O", 0.4878, 0.3048, 0.8377], ["O", 0.6722, 0.446, 0.2465], ["H", 0.3653, 0.0107, 0.217], ["H", 0.194, 0.8214, 0.2248], ["H", 0.0329, 0.3991, 0.213], ["H", 0.9083, 0.0035, 0.2552], ["H", 0.5082, 0.6472, 0.8033], ["H", 0.5956, 0.8027, 0.8292], ["H", 0.5524, 0.1433, 0.9201], ["H", 0.2359, 0.1386, 0.9126]]}, "structure_after_r2scan": {"lattice_angstrom": [[11.0, 0.0, 0.0], [-5.5, 9.526, 0.0], [0.0, 0.0, 25.975]], "sites_fractional": [["Mo", 0.1563, 0.7396, 0.0578], ["S", 0.8232, 0.4054, 0.9986], ["S", 0.824, 0.4065, 0.1189], ["Mo", 0.3239, 0.0724, 0.0591], ["S", 0.9891, 0.739, 0.998], ["S", 0.9905, 0.7395, 0.1186], ["Mo", 0.1573, 0.2397, 0.0589], ["S", 0.8233, 0.9054, 0.9983], ["S", 0.8233, 0.9054, 0.1187], ["Mo", 0.3234, 0.5726, 0.0586], ["S", 0.9908, 0.2393, 0.9985], ["S", 0.9894, 0.2383, 0.1185], ["Mo", 0.4906, 0.9059, 0.0587], ["S", 0.1567, 0.5722, 0.9981], ["S", 0.1566, 0.5747, 0.118], ["Mo", 0.4903, 0.4062, 0.0587], ["S", 0.1574, 0.0724, 0.9993], ["S", 0.1564, 0.072, 0.1191], ["Mo", 0.6568, 0.739, 0.0586], ["S", 0.3236, 0.406, 0.9986], ["S", 0.3242, 0.4065, 0.119], ["Mo", 0.8237, 0.0722, 0.0585], ["S", 0.4902, 0.7392, 0.9985], ["S", 0.4901, 0.7389, 0.1189], ["Mo", 0.6573, 0.239, 0.0591], ["S", 0.3244, 0.9068, 0.9983], ["S", 0.3226, 0.9043, 0.1182], ["Mo", 0.8235, 0.5726, 0.0586], ["S", 0.4906, 0.2392, 0.999], ["S", 0.4906, 0.2397, 0.1192], ["Mo", 0.9897, 0.9053, 0.0586], ["S", 0.6566, 0.5723, 0.9985], ["S", 0.6572, 0.5729, 0.1189], ["Mo", 0.9902, 0.4059, 0.0585], ["S", 0.6576, 0.0725, 0.9989], ["S", 0.6577, 0.0722, 0.119], ["Si", 0.9011, 0.704, 0.4576], ["O", 0.3976, 0.4692, 0.2757], ["O", 0.9385, 0.1234, 0.3126], ["O", 0.2856, 0.0436, 0.4094], ["O", 0.676, 0.1185, 0.568], ["O", 0.1287, 0.1838, 0.5934], ["O", 0.6274, 0.4208, 0.7089], ["Hf", 0.8639, 0.2609, 0.3147], ["Hf", 0.921, 0.2194, 0.6851], ["O", 0.9456, 0.0376, 0.6612], ["Si", 0.3339, 0.0865, 0.4694], ["Hf", 0.4357, 0.8016, 0.7509], ["Hf", 0.5244, 0.3948, 0.2904], ["O", 0.7858, 0.7198, 0.6656], ["O", 0.0561, 0.8234, 0.4367], ["O", 0.5584, 0.9697, 0.7894], ["O", 0.8611, 0.3815, 0.7074], ["O", 0.3839, 0.6708, 0.4774], ["O", 0.0774, 0.347, 0.4352], ["Hf", 0.3209, 0.3341, 0.6079], ["Si", 0.1423, 0.9164, 0.3875], ["O", 0.0189, 0.3946, 0.6388], ["O", 0.8465, 0.1719, 0.4884], ["O", 0.3574, 0.2602, 0.6797], ["Si", 0.3151, 0.1936, 0.8296], ["O", 0.5468, 0.1, 0.8875], ["O", 0.4991, 0.5093, 0.7758], ["O", 0.5522, 0.21, 0.6437], ["Si", 0.8715, 0.7422, 0.7946], ["O", 0.9519, 0.6397, 0.2415], ["O", 0.9305, 0.916, 0.2429], ["O", 0.2462, 0.7939, 0.7667], ["Si", 0.7529, 0.0598, 0.5317], ["O", 0.8389, 0.6124, 0.755], ["O", 0.813, 0.7781, 0.4709], ["O", 0.1211, 0.3365, 0.7122], ["O", 0.1034, 0.4132, 0.3331], ["O", 0.1976, 0.8962, 0.2404], ["Si", 0.9856, 0.0352, 0.5993], ["Si", 0.8462, 0.4826, 0.2592], ["O", 0.0203, 0.4782, 0.7828], ["O", 0.8662, 0.1983, 0.7598], ["O", 0.4659, 0.858, 0.5949], ["Si", 0.7933, 0.5567, 0.3596], ["O", 0.8351, 0.2439, 0.3904], ["O", 0.0619, 0.9753, 0.3498], ["Si", 0.4079, 0.6705, 0.4146], ["Hf", 0.412, 0.8322, 0.5217], ["Hf", 0.6443, 0.4663, 0.7937], ["O", 0.9967, 0.8995, 0.5837], ["O", 0.4602, 0.3396, 0.5619], ["O", 0.4667, 0.2406, 0.4705], ["O", 0.8286, 0.8486, 0.7663], ["Hf", 0.0119, 0.8198, 0.2768], ["O", 0.337, 0.7538, 0.3884], ["O", 0.5727, 0.7346, 0.413], ["O", 0.9643, 0.4463, 0.5359], ["Si", 0.5462, 0.3774, 0.5079], ["O", 0.5504, 0.5107, 0.4818], ["O", 0.2563, 0.2459, 0.7843], ["O", 0.2797, 0.6982, 0.2882], ["O", 0.7536, 0.6416, 0.8366], ["O", 0.2041, 0.7228, 0.5462], ["O", 0.4912, 0.1714, 0.7438], ["O", 0.2015, 0.0545, 0.5053], ["O", 0.301, 0.0343, 0.8162], ["O", 0.1444, 0.4177, 0.2137], ["O", 0.1674, 0.9477, 0.7225], ["Hf", 0.4508, 0.6723, 0.626], ["O", 0.9008, 0.3744, 0.2468], ["O", 0.2491, 0.6562, 0.6476], ["O", 0.706, 0.4091, 0.5156], ["O", 0.6703, 0.1578, 0.295], ["O", 0.6246, 0.4755, 0.3539], ["O", 0.4781, 0.0406, 0.2238], ["O", 0.51, 0.7226, 0.8127], ["O", 0.0365, 0.8266, 0.8109], ["O", 0.8373, 0.5696, 0.4201], ["Si", 0.3074, 0.8069, 0.334], ["O", 0.8395, 0.5302, 0.6021], ["O", 0.4333, 0.9598, 0.3238], ["Si", 0.8558, 0.5021, 0.5426], ["Hf", 0.5467, 0.1296, 0.8141], ["Si", 0.0236, 0.101, 0.3585], ["O", 0.8711, 0.7087, 0.334], ["Hf", 0.571, 0.0438, 0.6343], ["Hf", 0.1288, 0.5268, 0.583], ["Si", 0.1732, 0.381, 0.3844], ["O", 0.2534, 0.9439, 0.6066], ["O", 0.2845, 0.4892, 0.5771], ["Hf", 0.7724, 0.8688, 0.6971], ["Hf", 0.2441, 0.5061, 0.2748], ["O", 0.4059, 0.4939, 0.6614], ["Si", 0.1852, 0.9007, 0.7798], ["O", 0.3679, 0.9683, 0.4932], ["O", 0.2317, 0.1815, 0.8819], ["O", 0.7341, 0.325, 0.8033], ["O", 0.1635, 0.818, 0.3451], ["O", 0.5638, 0.6912, 0.5657], ["Hf", 0.8237, 0.5618, 0.6763], ["Si", 0.8691, 0.3455, 0.77], ["O", 0.4218, 0.9182, 0.6896], ["Hf", 0.6161, 0.7119, 0.4885], ["Hf", 0.221, 0.8468, 0.672], ["Hf", 0.3232, 0.4028, 0.7334], ["Hf", 0.1373, 0.8765, 0.5445], ["O", 0.6292, 0.9165, 0.5037], ["Hf", 0.1123, 0.5262, 0.712], ["O", 0.5598, 0.774, 0.693], ["O", 0.444, 0.1938, 0.2959], ["Si", 0.9171, 0.2082, 0.4332], ["O", 0.9407, 0.6639, 0.5141], ["O", 0.8476, 0.4636, 0.3252], ["O", 0.1787, 0.2418, 0.3667], ["O", 0.8561, 0.0272, 0.5665], ["O", 0.303, 0.5832, 0.7433], ["Si", 0.5031, 0.2593, 0.6938], ["Si", 0.5057, 0.0896, 0.2834], ["O", 0.3277, 0.5126, 0.3906], ["O", 0.7258, 0.0479, 0.6726], ["O", 0.9404, 0.0788, 0.4126], ["O", 0.0383, 0.6597, 0.683], ["O", 0.4872, 0.2911, 0.8345], ["O", 0.6855, 0.4416, 0.2459], ["H", 0.3795, 0.0058, 0.2158], ["H", 0.2151, 0.8225, 0.2293], ["H", 0.0475, 0.3988, 0.2112], ["H", 0.9017, 0.9812, 0.2542], ["H", 0.5111, 0.6331, 0.8039], ["H", 0.5933, 0.7862, 0.8316], ["H", 0.5339, 0.1374, 0.9191], ["H", 0.2298, 0.1265, 0.911]]}, "definitions": "The barrier for holes is the channel's valence edge less the insulator's, and that for electrons is the insulator's conduction edge less the channel's. By our own rule, the glass's valence edge passes over one filled level for every 20 anions, which in oxides usually puts it 0.2 to 0.7 eV under the highest, and with nitrogen can put it further. Its conduction edge passes over up to as many empty levels that are spread over fewer than ten atoms.", "run_times": ["r²SCAN and HSE06 on the channel in our DFT code, 2 runs (3 to 12 atoms): 8 to 30 s each on 16 vCPUs (AMD EPYC, Intel Xeon).", "melt, quench and vibrations of the glass with PET-MAD, 6 runs (108 atoms): 848 to 2,033 s each on 4 vCPUs (AMD EPYC, Intel Xeon).", "r²SCAN relaxation of the glass in our DFT code, 6 runs (108 atoms): 125 to 521 s each on 16 vCPUs (AMD EPYC, Intel Xeon).", "levels of the glass in our DFT code, once with HSE06 and twice with dielectric-dependent PBE0, 6 runs (108 atoms): 339 to 556 s each on 16 vCPUs (AMD EPYC).", "melt and quench of the film with PET-MAD, 16 runs (132 atoms): 2,265 to 6,632 s each on 4 vCPUs (AMD EPYC).", "relaxation of the sheet on the film with PET-MAD and D3, 16 runs (168 atoms): 445 to 713 s each on 4 vCPUs (AMD EPYC).", "r²SCAN+rVV10 relaxation of the stack in our DFT code, 16 runs (168 atoms): 83 to 135 s each on 16 vCPUs (AMD EPYC, Intel Xeon)."]}